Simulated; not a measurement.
{"formula": "Ca2ZnZrS5", "space_group": "Cmc2_1", "property": "spin–orbit splittings at the band edges", "method": {"name": "r²SCAN with spin–orbit coupling", "program": "dft", "known_error": "In our tests on 11 semiconductors with no atom heavier than tellurium, r²SCAN's split-off energies were typically 5% under the measured ones (in Carrier and Wei, arXiv:cond-mat/0403409), while its gaps are usually too narrow, and its spin splittings have had only one test against measurement (Sakano et al., arXiv:1205.3005)."}, "notes": ["The bands, and so the gap, were made self-consistent with spin–orbit coupling, with no atom moved.", "Coordinates of k are in the reciprocal axes of the conventional cell.", "The remaining notes are on the crystal's structure and ground state.", "The gap in r²SCAN is typically 20 to 30% too narrow, by our tests."], "structure": {"cell": {"a": 3.806, "b": 16.546, "c": 12.283}, "sites": [["Ca", "4a", 0, 0.095, 0], ["Ca", "4a", 0, 0.1248, 0.3507], ["Zn", "4a", 0, 0.4417, 0.2229], ["Zr", "4a", 0, 0.2161, 0.639], ["S", "4a", 0, 0.0597, 0.615], ["S", "4a", 0, 0.2769, 0.9939], ["S", "4a", 0, 0.2973, 0.2792], ["S", "4a", 0, 0.3661, 0.6639], ["S", "4a", 0, 0.4998, 0.3887]], "relaxed_in": "r²SCAN", "starting_structure": "a calculated one from the Alexandria database"}, "values": {"r²SCAN_gap_without_the_coupling_eV": 1.24, "r²SCAN_gap_with_the_coupling_eV": 1.23, "valence_top_at": "Γ", "conduction_bottom_at": "zone-boundary point k = (0, 1, 0)", "valence_spin_splitting_meV": 0, "valence_spin_splitting_coefficient_α_eV_Å": "under 0.05", "conduction_spin_splitting_meV": 0, "conduction_spin_splitting_coefficient_α_eV_Å": "under 0.05"}, "ground_state": {"method": "r²SCAN", "program": "dft", "energy_above_hull_meV_per_atom": 60, "magnetic_order": "none"}, "notes_on_the_results": {"notes": ["Without the coupling, neither edge is a threefold level that lies clear of the other bands, so no split-off energy is given.", "Spins at the valence edge: the band's two branches lie within 1 meV of each other. Near Γ they have no splitting that is linear in k, or one with a coefficient under 0.05 eV Å. The fit gives about 0.034, which is too small to be resolved here.", "Spins at the conduction edge: the band's two branches lie within 1 meV of each other. Near the zone-boundary point k = (0, 1, 0) they have no splitting that is linear in k, or one with a coefficient under 0.05 eV Å."]}, "run_times": {"this_property": ["r²SCAN+SOC single point with band energies (18 atoms, 24 k-points, with a search for the band edges over many further k-points): 1.7 min on 16 vCPUs (AMD EPYC)."]}}